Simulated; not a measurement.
{"formula": "MgTiIr4Zn2", "space_group": "P4/mmm", "property": "Bader charges", "method": {"name": "r²SCAN, with Bader's analysis of the density", "program": "our DFT code", "known_error": "In our tests on over 100 crystals, our DFT code's and VASP's mean charges of an element differed by 0.01 e in the median, and by about 0.3 e at most, in perchlorates, where our DFT code's match a calculation with all the electrons."}, "notes": ["Sites are numbered by element in the order of the structure's list, and are given only where an element's atoms differ by 0.05 e or more.", "A Bader charge is not an oxidation state: in a salt it's usually smaller, and in an alloy it also counts how the atoms share the space.", "Our own script averages the atoms' charges, and gives any maximum of the density on a bond between two like atoms of a non-metal or metalloid to those atoms.", "Electrons between the atoms, as in an electride, count as an atom's unless the density has a maximum there.", "The values leave out spin–orbit coupling."], "structure": {"cell": {"a": 4.298, "c": 6.083}, "sites": [["Mg", "1a", 0, 0, 0], ["Ti", "1d", 0.5, 0.5, 0.5], ["Ir", "4i", 0, 0.5, 0.2527], ["Zn", "1b", 0, 0, 0.5], ["Zn", "1c", 0.5, 0.5, 0]], "relaxed_in": "r²SCAN", "starting_structure": "a calculated one from the Open Quantum Materials Database"}, "values": {"mean_charges_e": {"Mg": 1.62, "Ti": 1.63, "Ir": -1.08, "Zn": 0.54}, "charges_of_unlike_sites_e": {"Zn1": 0.57, "Zn2": 0.5}, "mean_basin_volumes_Å3": {"Mg": 4.6, "Ti": 8.3, "Ir": 19.8, "Zn": 10.0}}, "ground_state": {"method": "r²SCAN", "program": "our DFT code", "energy_above_hull_meV_per_atom": 31, "magnetic_order": "none"}, "run_times": {"this_property": ["Our DFT code, r²SCAN single point with Bader charges (8 atoms, 768 k-points): 42 s on 4 vCPUs (Intel Xeon)."]}}